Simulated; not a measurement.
{"series": "on hydroxylated α-Al₂O₃(0001), with 15.3 bridging OH per nm²: AlMe₂Cl monomer loses one Me after another, the first as it arrives from the gas", "what_changes": "the number of ligands already lost", "about": "These values are gathered from the members' own records, and the series may have further members that aren't given here. A pair of members is compared in the methods that have both. The methods disagree on it if two put it in opposite orders, each by more than any stated margin, and it's otherwise too close to tell if one is within that margin. Signs are counted likewise. A percentage is null where the mean size is within the margin. Agreement between methods doesn't show that they're right.", "quantities": [{"quantity": "the barrier from the lowest earlier minimum on the surface to the saddle, in eV", "methods_and_checks": ["Plane-wave PAW DFT on slabs in the DFT code, with no zero-point terms. A learned potential proposed the structures, r²SCAN+rVV10 converged them, and any other method is a single point on those. This sort of step missed our check against measurements. Against 4 measured apparent activation energies, of silanes with silica's OH and of water with Al–CH₃, with zero-point terms added, r²SCAN+rVV10 was off by 0.27 eV on average (31% of their mean size), and too low in 2. On the same structures the error was 0.26 eV (30%) in HSE06-D3(BJ), 0.28 eV (33%) in rev-vdW-DF2, 0.48 eV (56%) in RPBE. Of 5 differences over 0.3 eV between those cases, r²SCAN+rVV10 had the right sign in 3, and was off by 0.45 eV (55%) on average. One reference was measured in supercritical CO₂, and one is our slope through two measured rates. No barrier of a metal precursor, or on a nitride, was checked. As a rough test of energies, one molecule's ligand exchanges in r²SCAN+rVV10 released this share of a whole cycle's measured heat, which includes the film's condensation: 72% for Al₂O₃. RPBE has no dispersion term, so can put a state that dispersion binds, as it does a large adsorbed molecule, far too high. The methods' agreement is therefore also counted without it."], "members": [{"member": "0", "r²SCAN+rVV10": 0.63, "HSE06-D3(BJ)": 0.67, "rev-vdW-DF2": 0.59, "RPBE": 0.71, "ωB97M-V": 0.78}, {"member": "1", "r²SCAN+rVV10": 0.55, "HSE06-D3(BJ)": 0.6, "rev-vdW-DF2": 0.55, "RPBE": 0.6, "ωB97M-V": 0.7}], "agreement": {"margin": 0.03, "all methods but RPBE": {"on_each_member's_sign": {"agree": 2, "disagree": 0}, "on_each_pair's_order": {"agree": 1, "disagree": 0}}, "all methods": {"on_each_member's_sign": {"agree": 2, "disagree": 0}, "on_each_pair's_order": {"agree": 1, "disagree": 0}}, "HSE06-D3(BJ) against r²SCAN+rVV10": {"on_each_member's_sign": {"agree": 2, "disagree": 0}, "on_each_pair's_order": {"agree": 1, "disagree": 0}, "mean_difference": 0.045, "mean_absolute_difference_as_percent_of_the_mean_size": 7.6, "mean_absolute_difference_in_changes_between_members_as_percent_of_their_mean_size": 12.5}, "rev-vdW-DF2 against r²SCAN+rVV10": {"on_each_member's_sign": {"agree": 2, "disagree": 0}, "on_each_pair's_order": {"agree": 1, "disagree": 0}, "mean_difference": -0.02, "mean_absolute_difference_as_percent_of_the_mean_size": 3.4, "mean_absolute_difference_in_changes_between_members_as_percent_of_their_mean_size": 50.0}, "ωB97M-V against r²SCAN+rVV10": {"on_each_member's_sign": {"agree": 2, "disagree": 0}, "on_each_pair's_order": {"agree": 1, "disagree": 0}, "mean_difference": 0.15, "mean_absolute_difference_as_percent_of_the_mean_size": 25.4, "mean_absolute_difference_in_changes_between_members_as_percent_of_their_mean_size": 0.0}, "RPBE against r²SCAN+rVV10": {"on_each_member's_sign": {"agree": 2, "disagree": 0}, "on_each_pair's_order": {"agree": 1, "disagree": 0}, "mean_difference": 0.065, "mean_absolute_difference_as_percent_of_the_mean_size": 11.0, "mean_absolute_difference_in_changes_between_members_as_percent_of_their_mean_size": 37.5}}}, {"quantity": "the largest rise on the whole way from the reactants to the products, any desorption included, in eV", "methods_and_checks": ["Plane-wave PAW DFT on slabs in the DFT code, with no zero-point terms. A learned potential proposed the structures, r²SCAN+rVV10 converged them, and any other method is a single point on those. This sort of step missed our check against measurements. Against 4 measured apparent activation energies, of silanes with silica's OH and of water with Al–CH₃, with zero-point terms added, r²SCAN+rVV10 was off by 0.27 eV on average (31% of their mean size), and too low in 2. On the same structures the error was 0.26 eV (30%) in HSE06-D3(BJ), 0.28 eV (33%) in rev-vdW-DF2, 0.48 eV (56%) in RPBE. Of 5 differences over 0.3 eV between those cases, r²SCAN+rVV10 had the right sign in 3, and was off by 0.45 eV (55%) on average. One reference was measured in supercritical CO₂, and one is our slope through two measured rates. No barrier of a metal precursor, or on a nitride, was checked. As a rough test of energies, one molecule's ligand exchanges in r²SCAN+rVV10 released this share of a whole cycle's measured heat, which includes the film's condensation: 72% for Al₂O₃. RPBE has no dispersion term, so can put a state that dispersion binds, as it does a large adsorbed molecule, far too high. The methods' agreement is therefore also counted without it."], "members": [{"member": "0", "r²SCAN+rVV10": 0.63, "HSE06-D3(BJ)": 0.67, "rev-vdW-DF2": 0.59, "RPBE": 0.71, "ωB97M-V": 0.78}, {"member": "1", "r²SCAN+rVV10": 0.55, "HSE06-D3(BJ)": 0.6, "rev-vdW-DF2": 0.55, "RPBE": 0.6, "ωB97M-V": 0.7}], "agreement": {"margin": 0.03, "all methods but RPBE": {"on_each_member's_sign": {"agree": 2, "disagree": 0}, "on_each_pair's_order": {"agree": 1, "disagree": 0}}, "all methods": {"on_each_member's_sign": {"agree": 2, "disagree": 0}, "on_each_pair's_order": {"agree": 1, "disagree": 0}}, "HSE06-D3(BJ) against r²SCAN+rVV10": {"on_each_member's_sign": {"agree": 2, "disagree": 0}, "on_each_pair's_order": {"agree": 1, "disagree": 0}, "mean_difference": 0.045, "mean_absolute_difference_as_percent_of_the_mean_size": 7.6, "mean_absolute_difference_in_changes_between_members_as_percent_of_their_mean_size": 12.5}, "rev-vdW-DF2 against r²SCAN+rVV10": {"on_each_member's_sign": {"agree": 2, "disagree": 0}, "on_each_pair's_order": {"agree": 1, "disagree": 0}, "mean_difference": -0.02, "mean_absolute_difference_as_percent_of_the_mean_size": 3.4, "mean_absolute_difference_in_changes_between_members_as_percent_of_their_mean_size": 50.0}, "ωB97M-V against r²SCAN+rVV10": {"on_each_member's_sign": {"agree": 2, "disagree": 0}, "on_each_pair's_order": {"agree": 1, "disagree": 0}, "mean_difference": 0.15, "mean_absolute_difference_as_percent_of_the_mean_size": 25.4, "mean_absolute_difference_in_changes_between_members_as_percent_of_their_mean_size": 0.0}, "RPBE against r²SCAN+rVV10": {"on_each_member's_sign": {"agree": 2, "disagree": 0}, "on_each_pair's_order": {"agree": 1, "disagree": 0}, "mean_difference": 0.065, "mean_absolute_difference_as_percent_of_the_mean_size": 11.0, "mean_absolute_difference_in_changes_between_members_as_percent_of_their_mean_size": 37.5}}}, {"quantity": "the reaction energy, in eV", "methods_and_checks": ["Plane-wave PAW DFT on slabs in the DFT code, with no zero-point terms. A learned potential proposed the structures, r²SCAN+rVV10 converged them, and any other method is a single point on those. This sort of step missed our check against measurements. Against 4 measured apparent activation energies, of silanes with silica's OH and of water with Al–CH₃, with zero-point terms added, r²SCAN+rVV10 was off by 0.27 eV on average (31% of their mean size), and too low in 2. On the same structures the error was 0.26 eV (30%) in HSE06-D3(BJ), 0.28 eV (33%) in rev-vdW-DF2, 0.48 eV (56%) in RPBE. Of 5 differences over 0.3 eV between those cases, r²SCAN+rVV10 had the right sign in 3, and was off by 0.45 eV (55%) on average. One reference was measured in supercritical CO₂, and one is our slope through two measured rates. No barrier of a metal precursor, or on a nitride, was checked. As a rough test of energies, one molecule's ligand exchanges in r²SCAN+rVV10 released this share of a whole cycle's measured heat, which includes the film's condensation: 72% for Al₂O₃. RPBE has no dispersion term, so can put a state that dispersion binds, as it does a large adsorbed molecule, far too high. The methods' agreement is therefore also counted without it."], "members": [{"member": "0", "r²SCAN+rVV10": -3.07, "HSE06-D3(BJ)": -3.14, "rev-vdW-DF2": -2.84, "RPBE": -2.02, "ωB97M-V": -3.06}, {"member": "1", "r²SCAN+rVV10": -1.3, "HSE06-D3(BJ)": -1.26, "rev-vdW-DF2": -1.28, "RPBE": -1.7, "ωB97M-V": -1.28}], "agreement": {"margin": 0.03, "all methods but RPBE": {"on_each_member's_sign": {"agree": 2, "disagree": 0}, "on_each_pair's_order": {"agree": 1, "disagree": 0}}, "all methods": {"on_each_member's_sign": {"agree": 2, "disagree": 0}, "on_each_pair's_order": {"agree": 1, "disagree": 0}}, "HSE06-D3(BJ) against r²SCAN+rVV10": {"on_each_member's_sign": {"agree": 2, "disagree": 0}, "on_each_pair's_order": {"agree": 1, "disagree": 0}, "mean_difference": -0.015, "mean_absolute_difference_as_percent_of_the_mean_size": 2.5, "mean_absolute_difference_in_changes_between_members_as_percent_of_their_mean_size": 6.2}, "rev-vdW-DF2 against r²SCAN+rVV10": {"on_each_member's_sign": {"agree": 2, "disagree": 0}, "on_each_pair's_order": {"agree": 1, "disagree": 0}, "mean_difference": 0.125, "mean_absolute_difference_as_percent_of_the_mean_size": 5.7, "mean_absolute_difference_in_changes_between_members_as_percent_of_their_mean_size": 11.9}, "ωB97M-V against r²SCAN+rVV10": {"on_each_member's_sign": {"agree": 2, "disagree": 0}, "on_each_pair's_order": {"agree": 1, "disagree": 0}, "mean_difference": 0.015, "mean_absolute_difference_as_percent_of_the_mean_size": 0.7, "mean_absolute_difference_in_changes_between_members_as_percent_of_their_mean_size": 0.6}, "RPBE against r²SCAN+rVV10": {"on_each_member's_sign": {"agree": 2, "disagree": 0}, "on_each_pair's_order": {"agree": 1, "disagree": 0}, "mean_difference": 0.325, "mean_absolute_difference_as_percent_of_the_mean_size": 33.2, "mean_absolute_difference_in_changes_between_members_as_percent_of_their_mean_size": 81.9}}}]}